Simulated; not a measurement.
{"formula": "Sr2TmReO6", "space_group": "Fm-3m", "property": "magnetic ordering temperature, exchange couplings and magnons", "method": {"name": "r²SCAN linear response, with a classical Monte Carlo", "program": "Our DFT code and UppASD 6.0.2"}, "notes": ["These values belong to the calculated collinear order, which may well not be the real one, and another order would have others.", "The spins are turned slightly, with all the electrons free to relax, and the energy is mapped on E = −Σ J e·e over pairs of unit vectors, so a positive J favours parallel spins.", "The model leaves out anisotropy, which can hold a collinear order against a small gain.", "The Curie–Weiss temperature is much rougher than an ordering temperature, and can have the wrong sign where couplings compete.", "A coupling's neighbours are the number of such pairs that an atom of its first site has, on average.", "The values leave out spin–orbit coupling.", "The remaining notes are on the crystal's structure and ground state.", "Tm is calculated as trivalent, with its 4f electrons held in the core, so their moment and levels are left out. Its PAW file is pslibrary's, regenerated with an added f projector that was set by agreement with VASP.", "Without a U, r²SCAN can turn an insulating oxide or halide with moments into a metal.", "r²SCAN can give a metal moments that are too large, or that the real one lacks, and can choose the wrong order."], "caution": "Some of these results are doubtful; see the notes after them.", "values": {"curie_temperature_without_4f_moments_K": null, "mean_field_temperature_without_4f_moments_K": null, "curie_weiss_temperature_without_4f_moments_K": 194, "model_keeps_the_order": false, "magnon_bandwidth_meV": null, "mean_spins_with_what_they_induce_μB": {"Re": 2.0}, "chief_couplings": [{"pair": "Re–Re", "distance_Å": 5.8, "neighbours": 12, "J_meV": 9.6}, {"pair": "Re–Re", "distance_Å": 8.2, "neighbours": 6, "J_meV": -9.9}, {"pair": "Re–Re", "distance_Å": 11.6, "neighbours": 12, "J_meV": -0.44}]}, "structure": {"cell": {"a": 8.2}, "sites": [["Sr", "8c", 0.25, 0.25, 0.25], ["Tm", "4a", 0, 0, 0], ["Re", "4b", 0.5, 0.5, 0.5], ["O", "24e", 0.2624, 0, 0]], "relaxed_in": "r²SCAN", "starting_structure": "a calculated one from the Materials Project"}, "ground_state": {"method": "r²SCAN", "program": "our DFT code", "energy_above_hull_meV_per_atom": 35, "magnetic_order_without_4f_moments": "ferromagnetic", "kind_of_order_is_decided_in_this_method": false}, "notes_on_the_results": {"notes": ["An oxide or a halide without a gap is often a false metal, whose couplings can be far from the real crystal's.", "In this calculation it is a metal. The 4f spins of Tm are left out, since those electrons are held in the core. So these results are for the other spins alone. In the real crystal the 4f spins couple to those, which can change the order, its temperature and its magnons, most where the other spins' own couplings are weak.", "All of one atom's couplings add up to: Re +50.3 meV. The model fades them out between 12 and 24 Å, and each sum is of the faded ones, though the chief couplings are given whole.", "Cooled in UppASD, the model ends in a spiral with a period of about 14 Å, 3.3 meV per spin below this order. That gain is 11.8% of the cooled state's energy. In that state the Re–Re pairs at 5.80 Å that are parallel in this order have a mean cosine of +0.25, and the Re–Re pairs at 8.20 Å that are parallel in this order have a mean cosine of −0.50.", "In a classical Monte Carlo (UppASD) the cooled state orders at 80 K, against 220 K in mean field. Since that state isn't the collinear order that was calculated, neither of its temperatures is given as a value. Couplings from small turns may not hold so far from the calculated order, so they suggest only that turning some spins would lower it.", "The response is on a k-mesh of 729 points, with a smearing of 0.1 eV.", "A metal's distant couplings converge slowly. In our test on 142 metals of up to 16 atoms, by the force theorem, a k-mesh 1.5 times as fine, with the couplings faded out by 36 Å, changed the mean-field temperature by a median 1%. It changed those stiffnesses and magnon speeds that we would give as values by a median 3%, and one in ten by over 14%, and it reversed the order's stability against small turns in 9 of the metals.", "The remaining notes are on the crystal's structure and ground state.", "The magnetic order is undecided, since the lowest states are too close to rank with confidence.", "The Re ions lie on a symmetry axis and, by a rough count from the net moment, may have their d level partly filled. Uniform strains that split it led to no clearly lower state, but no run started from a Jahn–Teller distortion that alternates from ion to ion. So r²SCAN could have missed a gap that needs such a distortion, or an order of the orbitals or charges.", "The ground state leaves out spin–orbit coupling, which is strong on Re, and can change or remove the moments, and with them the order and any gap."]}, "run_times": {"this_property": ["Our DFT code, r²SCAN single point (10 atoms, 5×5×5 k-mesh, spin-polarised, light settings): 7 s on 4 vCPUs (AMD EPYC).", "Our DFT code, r²SCAN single point with exchange couplings (10 atoms, 9×9×9 k-mesh, spin-polarised): 7.3 min on 4 vCPUs (Intel Xeon).", "UppASD, classical Heisenberg Monte Carlo temperature scan with the model's ground state (1 spin and 214 couplings per cell, supercells of some thousands of spins): 6.8 min on 2 vCPUs (AMD EPYC).", "Together these used 43 vCPU-minutes."]}}